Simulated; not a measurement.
{"formula": "YMgZnAl", "space_group": "F-43m", "property": "plasma frequency and Fermi velocity", "method": {"name": "r²SCAN", "program": "The DFT code and BoltzTraP2 26.3.1", "known_error": "In our tests on 28 metals, its plasma frequencies missed the measured ones by 13% in the median and were mostly too high, most of all in the magnets Fe and FeSn, at 1.7 and 2.6 times the measured."}, "notes": ["BoltzTraP2 interpolated the bands from 1330 irreducible k-points. The sums over the Fermi surface are at 300 K, without spin–orbit coupling. The plasma frequency is Drude's, unscreened. All electrons are taken to have one mean free path λ, which isn't calculated. Correlations that make electrons heavier are left out."], "values": {"plasma_frequency_eV": 4.27, "rms_fermi_velocity_1e5_m_per_s": 8.12, "resistivity_times_mean_free_path_1e-16_ohm_m2": 22.5}, "structure": {"cell": {"a": 6.881}, "sites": [["Y", "4a", 0, 0, 0], ["Mg", "4b", 0.5, 0.5, 0.5], ["Zn", "4c", 0.25, 0.25, 0.25], ["Al", "4d", 0.75, 0.75, 0.75]], "relaxed_in": "r²SCAN", "starting_structure": "a calculated one from the Alexandria database"}, "ground_state": {"method": "r²SCAN", "program": "dft", "energy_above_hull_meV_per_atom": 108, "magnetic_order": "none"}, "notes_on_the_results": {"notes": ["On their own k-mesh, these sums have 0.22 states per eV and atom at the Fermi level."]}, "run_times": {"this_property": ["r²SCAN single point with band energies, 8 runs (4 atoms, 8×8×8 k-mesh): from 9 s (bands at 104 k-points) to 22 s (bands at 320 k-points) on 4 vCPUs, summing to 1.8 min.", "r²SCAN single point with band energies (4 atoms, 8×8×8 k-mesh, bands at 1,330 k-points): 7 s on 16 vCPUs (AMD EPYC).", "BoltzTraP2, band interpolation and Boltzmann transport, 5 runs (4 atoms): from 7 s (2 bands, 45 irreducible k-points) to 26 s (3 bands, 1,330 irreducible k-points) on 4 vCPUs (AMD EPYC), summing to 57 s.", "Together these used 13 vCPU-minutes."]}}